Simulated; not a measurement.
{"formula": "Cu10Sn3", "space_group": "P6_3/m", "property": "Bader charges", "method": {"name": "r²SCAN, with Bader's analysis of the density", "program": "our DFT code", "known_error": "In our tests on over 100 crystals, our DFT code's and VASP's mean charges of an element differed by 0.01 e in the median, and by about 0.3 e at most, in perchlorates, where our DFT code's match a calculation with all the electrons."}, "notes": ["Sites are numbered by element in the order of the structure's list, and are given only where an element's atoms differ by 0.05 e or more.", "A Bader charge is not an oxidation state: in a salt it's usually smaller, and in an alloy it also counts how the atoms share the space.", "Our own script averages the atoms' charges, and gives any maximum of the density on a bond between two like atoms of a non-metal or metalloid to those atoms.", "Electrons between the atoms, as in an electride, count as an atom's unless the density has a maximum there.", "The values leave out spin–orbit coupling.", "The remaining notes are on the crystal's structure and ground state.", "A measured crystal that otherwise matches it is reported with a distortion to a lower symmetry, which the calculated one lacks.", "r²SCAN puts grey tin, the reference for Sn, about 0.1 eV per atom too far below white tin, the metal (against the real difference in Mehl et al., arXiv:2010.07168). So a metal's formation energy can be about 0.1 eV too high for each Sn atom, as our fit to measured intermetallics also finds, with a wide scatter. That changes its energy above the hull only where elemental Sn is a competing phase."], "structure": {"cell": {"a": 7.275, "c": 7.867}, "sites": [["Cu", "2b", 0, 0, 0], ["Cu", "2c", "1/3", "2/3", 0.25], ["Cu", "4f", "1/3", "2/3", 0.5768], ["Cu", "12i", 0.0277, 0.3571, 0.0837], ["Sn", "6h", 0.3173, 0.2948, 0.25]], "relaxed_in": "r²SCAN", "starting_structure": "a measured one from the Crystallography Open Database"}, "values": {"mean_charges_e": {"Cu": -0.08, "Sn": 0.26}, "charges_of_unlike_sites_e": {"Cu1": -0.05, "Cu2": -0.12, "Cu3": -0.08, "Cu4": -0.08}, "mean_basin_volumes_Å3": {"Cu": 12.5, "Sn": 18.3}}, "ground_state": {"method": "r²SCAN", "program": "our DFT code", "energy_above_hull_meV_per_atom": 31, "magnetic_order": "none"}, "notes_on_the_results": {"notes": ["The remaining notes are on the crystal's structure and ground state.", "The crystal's relaxation began in space group P6_3 with 26 atoms in the primitive cell, and ended within 0.03 Å of the higher symmetry of space group P6_3/m."]}, "run_times": {"this_property": ["Our DFT code, r²SCAN single point with Bader charges (26 atoms, 7×7×7 k-mesh): 36 s on 16 vCPUs (AMD EPYC)."]}}